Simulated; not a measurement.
{"formula": "Sn7GeO16", "space_group": "Immm", "property": "elastic stiffness", "method": {"name": "r²SCAN, from the stresses under strains of about 1% with the atoms relaxed, at 0 K", "program": "dft", "known_error": "In our tests of r²SCAN on semiconductors and insulators without moments, the bulk modulus was typically 6% from the measured one (167 crystals), and the shear modulus 4%, mostly too high (57)."}, "notes": ["The constants are the independent ones, in Voigt's notation, with x along a and y in the plane of a and b.", "The first three moduli are a polycrystal's, as Hill's means of Reuss's and Voigt's bounds, and they give the sound speeds and the Debye temperature. The hydrostatic bulk modulus is a single crystal's, in the limit of zero pressure. The minimum conductivity is Cahill's estimate of what vibrations alone would carry in the same solid fully disordered, at high temperature, and isn't the crystal's.", "An elastically stable crystal can still have unstable vibrations.", "The values leave out spin–orbit coupling.", "The remaining notes are on the crystal's structure and ground state.", "The gap of an oxide of Zn, Cd, In or tetravalent Sn in r²SCAN is often half the real one."], "values": {"bulk_modulus_GPa": 210, "shear_modulus_GPa": 101, "young_modulus_GPa": 261, "poisson_ratio": 0.29, "elastically_stable": true, "elastic_constants_GPa": {"C11": 424, "C12": 8.7, "C13": 164, "C22": 425, "C23": 142, "C33": 452, "C44": 95.5, "C55": 109, "C66": 41.3}, "density_g_per_cm3": 6.84, "hydrostatic_bulk_modulus_GPa": 205, "bulk_modulus_bounds_GPa": [205, 215], "shear_modulus_bounds_GPa": [87.2, 115], "universal_anisotropy_index": 1.6, "bulk_over_shear_modulus": 2.08, "young_moduli_along_x_y_z_GPa": [359, 375, 342], "linear_compressibilities_along_x_y_z_per_TPa": [1.99, 2.03, 0.85], "longitudinal_sound_speed_km_per_s": 7.1, "transverse_sound_speed_km_per_s": 3.84, "mean_sound_speed_km_per_s": 4.29, "debye_temperature_K": 562, "minimum_lattice_thermal_conductivity_W_per_m_K": 1.6}, "structure": {"cell": {"a": 6.671, "b": 6.682, "c": 12.634}, "sites": [["Sn", "2a", 0, 0, 0], ["Sn", "4i", 0, 0, 0.2544], ["Sn", "4j", 0.5, 0, 0.1233], ["Sn", "4j", 0.5, 0, 0.3765], ["Ge", "2c", 0.5, 0.5, 0], ["O", "4e", 0.3035, 0, 0], ["O", "4f", 0.2051, 0.5, 0], ["O", "8l", 0, 0.1872, 0.3849], ["O", "8l", 0, 0.1944, 0.1268], ["O", "8m", 0.3064, 0, 0.2491]], "relaxed_in": "r²SCAN", "starting_structure": "an ordered model of a disordered alloy, made by putting other elements into a structure from the Materials Project or the Crystallography Open Database and relaxing it with the learned potential PET-OMat"}, "ground_state": {"method": "r²SCAN", "program": "dft", "energy_above_hull_meV_per_atom": 20, "magnetic_order": "none"}, "run_times": {"this_property": ["r²SCAN relaxation in a fixed cell for the elastic constants, 7 runs (24 atoms, 72 k-points): from 10 s (3 steps) to 15 s (4 steps) on 16 vCPUs (AMD EPYC), summing to 91 s."]}}